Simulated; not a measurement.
{"formula": "Nb4CuGaC2", "space_group": "P-6m2", "property": "plasma frequency and Fermi velocity", "method": {"name": "r²SCAN", "program": "The DFT code and BoltzTraP2 26.3.1", "known_error": "In our tests on 28 metals, its plasma frequencies missed the measured ones by 13% in the median and were mostly too high, most of all in the magnets Fe and FeSn, at 1.7 and 2.6 times the measured."}, "notes": ["BoltzTraP2 interpolated the bands from 144 irreducible k-points. The sums over the Fermi surface are at 300 K, without spin–orbit coupling. The plasma frequency is Drude's, unscreened. All electrons are taken to have one mean free path λ, which isn't calculated. Correlations that make electrons heavier are left out."], "structure": {"cell": {"a": 3.146, "c": 13.242}, "sites": [["Nb", "2g", 0, 0, 0.3362], ["Nb", "2h", "1/3", "2/3", 0.1532], ["Cu", "1a", 0, 0, 0], ["Ga", "1d", "1/3", "2/3", 0.5], ["C", "2i", "2/3", "1/3", 0.2429]], "relaxed_in": "r²SCAN", "starting_structure": "a calculated one from the Open Quantum Materials Database"}, "values": {"plasma_frequency_eV": 2.87, "rms_fermi_velocity_1e5_m_per_s": 3.2, "resistivity_times_mean_free_path_1e-16_ohm_m2": 21.3, "lowest_plasma_frequency_eV": 1.97, "highest_plasma_frequency_eV": 3.23, "resistivity_times_mean_free_path_along_best_axis_1e-16_ohm_m2": 16.6, "resistivity_times_mean_free_path_along_worst_axis_1e-16_ohm_m2": 48.3}, "ground_state": {"method": "r²SCAN", "program": "dft", "energy_above_hull_meV_per_atom": 107, "magnetic_order": "none"}, "notes_on_the_results": {"notes": ["The plasma frequency is 3.23 eV in the ab plane and 1.97 along c, with a root mean square of 2.87. On their own k-mesh, these sums have 0.44 states per eV and atom at the Fermi level.", "The resistivity times λ is 16.6 × 10⁻¹⁶ Ω m² in the ab plane and 48.3 along c, with a harmonic mean of 21.3."]}, "run_times": {"this_property": ["r²SCAN single point with band energies, 2 runs (8 atoms, 441 k-points): 44 s (bands at 81 k-points) and 57 s (bands at 144 k-points) on 4 vCPUs (Intel Xeon).", "r²SCAN single point with band energies (8 atoms, 441 k-points, bands at 320 k-points): 16 s on 16 vCPUs (Intel Xeon).", "BoltzTraP2, band interpolation and Boltzmann transport, 2 runs (8 atoms, 6 bands): 4 s (81 irreducible k-points) and 5 s (144 irreducible k-points) on 4 vCPUs (AMD EPYC).", "Together these used 12 vCPU-minutes."]}}